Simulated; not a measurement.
{"subject": "Diffusion of one Co adatom on Cu(100) with Sn in a quarter of its top layer", "series": ["Adatoms on Cu(100) with Sn in a quarter of its top layer, in which the adatom changes", "Co adatoms on Cu(100), with a solute in a quarter of its top layer, in which the solute changes"], "substrate": "The cell has Cu₇₆Sn₄ and one adatom, in 10.07 × 10.07 Å at 90°, and is 22.6 Å high. It was cut from the fcc crystal (a = 3.561 Å in r²SCAN+rVV10), with close-packed rows along x, and its lowest 32 atoms are held. The added element's arrangement is a chosen model, p(2×2), and wasn't compared with others, such as mixed, clustered or misfitted ones. The clean slab was relaxed in each semilocal method, also from one random shake, which found nothing lower by over 0.02 eV. No other reconstruction was tried, whatever the real face does.", "method": {"r²SCAN+rVV10": "Plane-wave PAW in the DFT code, with a cutoff of 510 eV (the middle of a smooth one), 3 × 3 k-points centred on Γ, Gaussian smearing of 0.15 eV extrapolated to zero, and a dipole correction. Spin is collinear, with a free moment. Each site and saddle is converged to 0.03 eV/Å on DFT's own forces, and each saddle's DFT curvature along its path is negative or nearly zero, unless a doubt says otherwise. Forces had an SCF tolerance of 1e-6 eV an atom, which is looser than the default. Each energy had the default, and the program's search for lower electronic states.", "PBEsol": "Converged in the same way at its own lattice constant (+0.1%), with a cutoff of 420 eV. Its points began at r²SCAN+rVV10's, and it had no search of its own for other sites or paths.", "RPBE": "Converged in the same way at its own lattice constant (+3.2%), with a cutoff of 420 eV. Its points began at r²SCAN+rVV10's, and it had no search of its own for other sites or paths.", "search": "The learned potential PET-OMat-S v1.0.0, corrected to this case's 32 r²SCAN+rVV10 points, proposed the structures. From 9 unlike places it found 1 site and traced 2 paths between sites, and 5 exchanges with one surface atom, of which DFT followed the lowest if it came within about 0.6 eV of the hops. Every energy here is DFT's, but which sites a saddle joins, and the stability of each point in other directions, rest on that corrected potential.", "left_out": "The energies have no zero-point or thermal part, and no spin–orbit coupling. The cell is neutral, and the surface has no defects but those named."}, "known_errors": ["No measurement on a strained, capped, alloyed or partly covered metal was compared. Against 87 measured barriers on flat faces, mostly of metals, r²SCAN+rVV10's median error is 26% (0.08 eV), more often too high than too low, which misses our mark of 20%. Between cases that share an adatom or a substrate and differ by over 0.1 eV, it has the right order in 169 of 186 pairs, with a mean error of 47% of the mean difference. The measurements have errors too, and those of different laboratories sometimes differ severalfold. On the 67 that all three have, the median errors are 25% in r²SCAN+rVV10, 26% in PBEsol and 19% in RPBE.", "Against 26 measured adsorption energies of metal atoms, nearly all on metals, r²SCAN+rVV10's median error is 26% (0.53 eV; always guessing the measured median gives 15%), and it binds too strongly in 21. That misses our mark of 10%.", "A harder search from other starts, begun on another potential, was made for 24 random cases of this sort. It changed none of 31 barriers by over 0.03 eV, and 2 more had a value in only one of the searches. Rearranged structures are only met by chance, and it met one over 0.1 eV below the usual search's lowest in 1 of those cases. In one its lowest site was 1.6 eV (20%) higher.", "In 15 random cases on flat metals, two more layers with a finer k-mesh and more vacuum changed barriers by a mean of 0.01 eV (2% of their mean size) and at most 0.03 eV, and adsorption energies by a mean of 0.04 eV (1% or less of their mean size) and at most 0.14 eV. In 1 case the larger cell gave no barrier. In one more the two cells' lowest sites were unlike structures, 2.8 eV apart.", "In 11 random cases on flat metals, a wider cell changed barriers by a mean of 0.01 eV (3% of their mean size) and at most 0.07 eV, and adsorption energies by a mean of 0.04 eV (1% of their mean size) and at most 0.11 eV. In one more the two cells' lowest sites were unlike structures, 1.1 eV apart."], "meanings": "An adsorption energy is from the clean slab and the free atom, and is negative where the atom binds. A barrier for hopping is the highest saddle on the lowest route that was found from the adatom's lowest site to a copy of it, less that site's energy. A structure counts as rearranged, and not as a site, if an atom of the slab has left its place, or if the adatom lies over 2 Å below where it would touch the slab from above (by covalent radii).", "doubts": ["Some of these results are doubtful; see the notes after them."], "energies_eV": {"barrier for hopping, in the easiest direction": {"r²SCAN+rVV10": 0.56, "PBEsol": 0.645, "RPBE": 0.524}, "adsorption energy": {"r²SCAN+rVV10": -3.158, "PBEsol": -3.49, "RPBE": -2.416}, "adsorption energy in the rearranged structure": {"r²SCAN+rVV10": -3.846}}, "not_found": ["The barrier for exchange with a surface atom isn't given in r²SCAN+rVV10, PBEsol and RPBE, as r²SCAN+rVV10's lowest route slides a whole endless row of the surface, which only so small a cell allows. That route's top lies 0.43, 0.29 and 0.30 eV above the site."], "agreement_between_methods": ["The barrier for hopping spans 0.121 eV among these 3 methods, or 21% of their mean size.", "The adsorption energy spans 1.074 eV among these 3 methods, or 36% of their mean size.", "They agree on the sign of each energy that more than one of them gives."], "rates_per_second": {"about": "At 25, 100, 250 and 400 °C, for crossing one copy of that saddle from the site that its barrier counts from, by transition-state theory with no tunnelling or recrossing. Every method takes r²SCAN+rVV10's prefactors, which treat the adatom alone, on a held slab, as a quantum harmonic oscillator. The prefactors haven't been checked against measurements, and an error of 0.1 eV in a barrier changes a rate 49-fold at 25 °C and 5.6-fold at 400 °C.", "hopping, in the easiest direction": {"prefactor": "4.9e12, 4.9e12, 4.8e12, 4.8e12 (from vibrations of 3.4, 4.6 and 5.3 THz at the site, and 2.9 and 6.0 THz across the saddle)", "r²SCAN+rVV10": "1.7e3, 1.3e5, 2.0e7, 3.1e8", "PBEsol": "6.1e1, 9.5e3, 3.0e6, 7.2e7", "RPBE": "6.8e3, 4.1e5, 4.3e7, 5.8e8", "fastest_over_slowest": "1.1e2, 43, 15, 8.1"}}, "routes_in_r²SCAN+rVV10": {"barrier for hopping, in the easiest direction": "Routes of this height span the whole plane. On the corrected potential one of them has 2 moves, of 2.1 and 2.9 Å, and advances by (-5.0, 0.0) Å."}, "sites_and_saddles_in_r²SCAN+rVV10": {"lowest site": {"place": "0.3 Å from a fourfold hollow", "nearest_neighbours_A": "1 Cu at 2.38, 2 Cu at 2.42, 1 Sn at 2.58", "height_over_the_clean_slab's_outermost_atom_A": 1.17, "most_displaced_atom_of_the_slab": "Sn, by 0.27 Å", "adatom's_Bader_charge_e": 0.16, "adatom's_Hirshfeld_moment_muB": 2.05, "cell's_moment_muB": 2.09, "change_in_the_work_function_eV": -0.28, "atoms_around_the_adatom_A": "Co 0.00 0.00 0.00; Cu -1.13 -1.13 -1.76; Cu -0.97 1.43 -1.69; Cu 1.44 -0.96 -1.69; Sn 1.65 1.66 -1.09; Cu 0.22 0.22 -3.50; Sn 1.53 -3.46 -1.12; Sn -3.46 1.53 -1.12; Cu -3.62 -0.99 -1.72; Cu -0.99 -3.63 -1.72; Cu -2.31 0.22 -3.48; Cu 0.22 -2.31 -3.48"}, "saddle of the hop": {"energy_over_the_lowest_site_eV": 0.56, "place": "0.2 Å from the site atop an atom", "nearest_neighbours_A": "1 Cu at 2.25, 1 Sn at 2.72", "height_over_the_clean_slab's_outermost_atom_A": 1.43, "most_displaced_atom_of_the_slab": "Cu, by 0.28 Å", "adatom's_Bader_charge_e": 0.19, "adatom's_Hirshfeld_moment_muB": 2.1, "cell's_moment_muB": 2.19, "change_in_the_work_function_eV": -0.35, "adatom's_rough_share_of_the_motion_along_the_path": 0.94, "atoms_around_the_adatom_A": "Co 0.00 0.00 0.00; Cu 0.00 -0.15 -2.25; Sn 0.00 2.40 -1.29; Sn 0.00 -2.56 -1.22; Cu -2.47 -0.26 -1.96; Cu 2.47 -0.26 -1.96; Cu -2.50 2.24 -1.97; Cu 2.50 2.24 -1.97; Cu 1.29 1.08 -3.80; Cu -1.29 1.08 -3.80"}, "saddle of the exchange, whose barrier isn't given": {"nearest_neighbours_A": "1 Cu at 2.31, 1 Cu at 2.35, 1 Cu at 2.39, 1 Sn at 2.62, 1 Sn at 2.75", "height_over_the_clean_slab's_outermost_atom_A": 0.74, "most_displaced_atom_of_the_slab": "Cu, by 2.26 Å, with its neighbours 1 Co at 2.31, 1 Cu at 2.35, 1 Cu at 2.36, 1 Sn at 2.72, 1 Sn at 2.78 Å", "adatom's_Bader_charge_e": 0.11, "adatom's_Hirshfeld_moment_muB": 1.96, "cell's_moment_muB": 2.06, "change_in_the_work_function_eV": -0.1, "adatom's_rough_share_of_the_motion_along_the_path": 0.61, "atoms_around_the_adatom_A": "Co 0.00 0.00 0.00; Cu 2.31 0.12 0.12; Cu -1.52 -1.21 -1.33; Cu -1.40 1.43 -1.31; Sn 1.13 -2.29 -0.59; Sn 1.10 2.45 -0.62; Cu -0.15 0.11 -2.98; Cu 2.31 0.12 -2.99; Cu -0.16 -2.39 -3.07; Cu 3.63 -1.19 -1.32; Cu -0.15 2.63 -3.08; Cu -2.70 0.13 -3.04; Cu -1.22 -3.68 -1.26; Cu 3.61 1.43 -1.33"}, "end of the exchange": {"nearest_neighbours_A": "1 Cu at 2.42, 1 Cu at 2.49, 1 Cu at 2.50, 1 Cu at 2.51, 1 Sn at 2.57, 1 Cu at 2.57, 1 Cu at 2.58, 1 Cu at 2.59, 1 Sn at 2.69", "height_over_the_clean_slab's_outermost_atom_A": -0.49, "most_displaced_atom_of_the_slab": "Cu, by 2.51 Å, with its neighbours 1 Cu at 2.35, 1 Cu at 2.40, 1 Co at 2.42, 1 Sn at 2.56 Å", "place": "in the place of the atom that it pushed out", "adatom's_Bader_charge_e": 0.08, "adatom's_Hirshfeld_moment_muB": 1.85, "cell's_moment_muB": 2.04, "change_in_the_work_function_eV": -0.22, "atoms_around_the_adatom_A": "Co 0.00 0.00 0.00; Cu 1.48 0.97 1.65; Cu -1.26 1.18 -1.80; Cu 1.24 1.16 -1.83; Cu -2.50 -0.14 -0.05; Sn -0.05 -2.51 0.55; Cu -1.25 -1.35 -1.80; Cu 1.24 -1.36 -1.81; Cu 2.58 -0.18 -0.08; Sn -0.16 2.62 0.60; Cu 2.45 2.38 -0.04; Cu -2.61 2.35 -0.06; Cu -0.01 -0.10 -3.60; Cu 2.47 -2.67 -0.06; Cu -2.55 -2.66 -0.06"}, "rearranged structure": {"energy_over_the_lowest_site_eV": -0.688, "nearest_neighbours_A": "1 Cu at 2.43, 1 Cu at 2.49, 2 Cu at 2.51, 1 Cu at 2.52, 1 Cu at 2.53, 1 Cu at 2.56, 1 Sn at 2.57, 1 Sn at 2.61", "height_over_the_clean_slab's_outermost_atom_A": -0.52, "most_displaced_atom_of_the_slab": "Sn, by 4.12 Å, with its neighbours 1 Co at 2.57, 1 Cu at 2.59, 1 Cu at 2.64, 1 Cu at 2.66 Å", "adatom's_Bader_charge_e": 0.0, "adatom's_Hirshfeld_moment_muB": 1.72, "cell's_moment_muB": 1.62, "change_in_the_work_function_eV": -0.01, "atoms_around_the_adatom_A": "Co 0.00 0.00 0.00; Cu 0.01 2.43 -0.02; Cu 0.06 -2.49 0.02; Cu -1.20 -1.26 -1.80; Cu -2.51 0.04 -0.05; Cu -1.23 1.26 -1.81; Cu 1.30 1.23 -1.78; Cu 1.31 -1.27 -1.79; Sn -1.29 -1.16 1.89; Sn 2.56 0.00 0.52; Cu -2.49 2.50 -0.04; Cu -2.51 -2.52 -0.02; Cu 0.04 -0.01 -3.58; Cu 2.53 2.56 -0.02; Cu 2.57 -2.58 -0.02"}}, "clean_surface": {"work_function_eV": {"r²SCAN+rVV10": 4.59, "PBEsol": 4.51, "RPBE": 4.26}, "top_layer's_d_band_centre_from_the_Fermi_level_eV": {"r²SCAN+rVV10": {"Cu": -2.8}}}, "free_atom": {"moment_muB": {"r²SCAN+rVV10": 3.0, "PBEsol": 3.0, "RPBE": 3.0}}, "notes_on_the_results": {"doubts": ["The search met a structure in which the atom has gone beneath the surface, or displaced or reacted with its atoms, and which is 0.69 eV lower in r²SCAN+rVV10. So any barriers are those of a metastable adatom, and the barrier to that structure, which wasn't calculated, may be lower."]}, "run_times": ["r²SCAN+rVV10 relaxation of a bulk metal in the DFT code (1 atoms): 8 s on 8 vCPUs (AMD EPYC).", "r²SCAN+rVV10 relaxation of a clean slab (80 atoms): 387 s on 16 vCPUs (AMD EPYC).", "search for sites and paths on the learned potential PET-OMat-S v1.0.0 (81 atoms): 276 s on 8 vCPUs (Intel Xeon).", "r²SCAN+rVV10 single points that steer the search in the DFT code, 8 runs (81 atoms): 415 to 1,257 s each on 16 vCPUs (AMD EPYC, AMD EPYC 9755, Intel Xeon).", "search for sites and paths on the learned potential PET-OMat-S v1.0.0, corrected to the DFT points so far, 4 runs (81 atoms): 306 to 400 s each on 8 vCPUs (AMD EPYC).", "r²SCAN+rVV10 points that settle a minimum, and its search for lower states, in the DFT code, 3 runs (81 atoms): 601 to 1,661 s each on 16 vCPUs (AMD EPYC, Intel Xeon).", "r²SCAN+rVV10 points that settle a saddle, and its search for lower states, in the DFT code, 3 runs (81 atoms): 2,444 to 3,805 s each on 16 vCPUs (AMD EPYC 9755, Intel Xeon, Intel Xeon 6975P-C).", "r²SCAN+rVV10 single point of a clean slab, with the search for lower states, in the DFT code (80 atoms): 1,190 s on 16 vCPUs (AMD EPYC 9755).", "r²SCAN+rVV10 states of a free atom in the DFT code (1 atoms): 152 s on 8 vCPUs (AMD EPYC).", "r²SCAN+rVV10 single points for the adatom's vibrations in the DFT code, 2 runs (81 atoms): 960 to 3,372 s each on 16 vCPUs (AMD EPYC, Intel Xeon).", "PBEsol relaxation of a bulk metal in the DFT code (1 atoms): 7 s on 8 vCPUs (AMD EPYC).", "PBEsol relaxation of a clean slab, 2 runs (80 atoms): 23 to 339 s each on 16 vCPUs (AMD EPYC).", "PBEsol single point of a clean slab, with the search for lower states, in the DFT code (80 atoms): 377 s on 16 vCPUs (AMD EPYC).", "PBEsol states of a free atom in the DFT code (1 atoms): 26 s on 8 vCPUs (AMD EPYC).", "PBEsol points that settle a minimum, and its search for lower states, in the DFT code (81 atoms): 256 s on 16 vCPUs (AMD EPYC).", "PBEsol points that settle a saddle, and its search for lower states, in the DFT code, 2 runs (81 atoms): 1,243 to 1,765 s each on 16 vCPUs (Intel Xeon).", "RPBE relaxation of a bulk metal in the DFT code (1 atoms): 6 s on 8 vCPUs (AMD EPYC).", "RPBE relaxation of a clean slab, 2 runs (80 atoms): 32 to 353 s each on 16 vCPUs (AMD EPYC).", "RPBE single point of a clean slab, with the search for lower states, in the DFT code (80 atoms): 289 s on 16 vCPUs (AMD EPYC).", "RPBE states of a free atom in the DFT code (1 atoms): 30 s on 8 vCPUs (AMD EPYC).", "RPBE points that settle a minimum, and its search for lower states, in the DFT code (81 atoms): 604 s on 16 vCPUs (Intel Xeon).", "RPBE points that settle a saddle, and its search for lower states, in the DFT code, 2 runs (81 atoms): 2,757 to 5,018 s each on 16 vCPUs (AMD EPYC 9755, Intel Xeon)."]}